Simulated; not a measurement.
{"formula": "Tl2Cd2(SO4)3", "space_group": "P2_13", "property": "relaxed structure and ground state", "method": {"name": "revPBE", "program": "dft", "in_general": "The crystal is relaxed with density functional theory in a plane-wave PAW code, using revPBE, a GGA functional, with spin. DFT starts from a learned potential's guess (PET-MAD or PET-OMat) where that lies near the starting structure, and from the starting structure too where the guess goes far. A few collinear magnetic orders are tried wherever a moment survives, and the relaxation keeps the starting symmetry unless such an order lowers it. All this is at 0 K, for perfectly ordered crystals, without zero-point energy, spin–orbit coupling, a Hubbard U or long-range dispersion forces.", "caveats": ["Spin–orbit coupling, which is left out, may narrow this gap. In our tests on 202 insulators with thallium, pooled over methods from PBE and r²SCAN to hybrids and G₀W₀, it took 0.15 eV off the gap in the median, and up to 1.0."]}, "values": {"volume_Å3_per_atom": 16.46, "density_g_per_cm3": 4.9, "formation_energy_eV_per_atom": -1.199, "band_gap_eV": 3.74, "least_direct_gap_eV": 3.76, "magnetic_order": "none"}, "structure": {"cell": {"a": 10.774}, "sites": [["Tl", "4a", 0.0545, 0.0545, 0.0545], ["Tl", "4a", 0.8162, 0.8162, 0.8162], ["Cd", "4a", 0.3308, 0.3308, 0.3308], ["Cd", "4a", 0.5871, 0.5871, 0.5871], ["S", "12b", 0.0153, 0.2246, 0.3752], ["O", "12b", -0.0122, 0.5938, 0.1758], ["O", "12b", 0.0136, 0.0673, 0.735], ["O", "12b", 0.0319, 0.8113, 0.2221], ["O", "12b", 0.0867, 0.8547, 0.7582]], "relaxed_in": "revPBE", "starting_structure": "a measured one from the Crystallography Open Database", "before_relaxation": {"space_group": "P2_13", "cell": {"a": 10.421}, "sites": [["Tl", "4a", 0.0518, 0.0518, 0.0518], ["Tl", "4a", 0.8175, 0.8175, 0.8175], ["Cd", "4a", 0.3322, 0.3322, 0.3322], ["Cd", "4a", 0.5896, 0.5896, 0.5896], ["S", "12b", 0.0141, 0.2222, 0.3758], ["O", "12b", 0.0001, 0.5958, 0.1732], ["O", "12b", 0.0121, 0.061, 0.741], ["O", "12b", 0.038, 0.8161, 0.218], ["O", "12b", 0.0981, 0.8553, 0.747]]}}, "measured": ["Measured at 295 K: a = 10.421 Å (Guelylah et al., Acta Crystallographica C, 1996; COD 2005699). The relaxed volume is 10.5% larger. In the measured cell, the relaxed fractional coordinates put every atom within 0.17 Å of its measured place."], "notes_on_the_results": {"notes": ["Relaxed Tl₂Cd₂(SO₄)₃: space group P2_13, 76 atoms in the primitive cell, 16.46 Å³ per atom, 4.90 g/cm³", "Neighbours: Tl1 has 9 O (3 at 2.97, 3 at 3.19 and 3 at 3.47 Å) [6 more O at 3.78 to 3.87 Å]. Tl2 has 12 O at 3.01 to 3.55 Å [3 more O at 3.67 Å]. Cd1 and Cd2 have 6 O at 2.32 to 2.40 Å [CdO₆ octahedron, angles 81 to 101°]. S has 4 O (1 at 1.49, 2 at 1.50 and 1 at 1.51 Å). O1 and O4 have 1 S at 1.50 to 1.51 Å, 1 Cd at 2.32 Å (S–O–Cd 129 to 141°) and 1 Tl at 2.97 to 3.01 Å. O2 has 1 S at 1.50 Å, 1 Cd at 2.36 Å (S–O–Cd 157°) and 3 Tl (1 at 3.30, 1 at 3.47 and 1 at 3.55 Å). O3 has 1 S at 1.49 Å, 1 Cd at 2.40 Å (S–O–Cd 166°) and 2 Tl at 3.19 and 3.38 Å. The shortest Tl–S distance is 3.65 Å.", "Formation energy: −1.199 eV per atom, from hcp Tl (space group P6_3/mmc), hcp Cd (space group P6_3/mmc), orthorhombic S₈ (space group Fddd) and O₂ molecules.", "Magnetism: no moments survive from a start with parallel spins.", "Band gap (revPBE): 3.74 eV, indirect, from a point near k = (0.22, 0, 0) to Γ. At their nearest, the two edges' k-points lie 0.13 Å⁻¹ apart. The least direct gap is 3.76 eV, at Γ. Spin–orbit coupling, which is left out, may narrow this gap. In our tests on 202 insulators with thallium, pooled over methods from PBE and r²SCAN to hybrids and G₀W₀, it took 0.15 eV off the gap in the median, and up to 1.0. Here k is in the reciprocal axes of the conventional cell."]}, "run_times": {"this_calculation": ["The learned potential PET-MAD, first guess at the structure, which DFT may not use (76 atoms): 19 s on 4 vCPUs (AMD EPYC).", "revPBE single point (76 atoms, 3×3×3 k-mesh, spin-polarised): 52 s on 16 vCPUs (AMD EPYC).", "revPBE relaxation, 2 runs (76 atoms): 45 s (32 k-points, 2 steps) and 7.8 min (3×3×3 k-mesh, 15 steps) on 16 vCPUs.", "revPBE single point with band energies, 2 runs (76 atoms, 3×3×3 k-mesh): 64 s (bands at 9 k-points) and 1.9 min (bands at 19 k-points) on 16 vCPUs (AMD EPYC).", "Together these used 3.3 vCPU-hours."]}}